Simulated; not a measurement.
{"formula": "MnF3", "space_group": "P4_2/mnm", "property": "altermagnetism and spin splitting", "method": {"name": "r²SCAN+U (U = 1.7 eV on Mn)", "program": "dft", "known_error": "Its classing of a given order agreed with a second analysis for all 137 antiferromagnets in our tests, so it is as sure as the calculated order and structure."}, "notes": ["In the calculated order, spins are opposed in all of the Mn–Mn pairs at 2.97 Å and in none at 3.69 Å. The real crystal's pattern can be another.", "The remaining notes are on the crystal's structure and ground state.", "In our tests on five chlorides and bromides, the gap in r²SCAN with a U was up to 1.5 eV too narrow. We have tested no fluoride, whose gap may be several eV too narrow.", "r²SCAN+U can choose the wrong magnetic order, or give one to a crystal that really has none."], "caution": "The crystal's structure or ground state is in some doubt; see the notes after the results.", "values": {"is_altermagnet": false, "largest_spin_moment_within_a_sphere_μB": 3.3, "best_other_order_less_best_altermagnet_meV_per_magnetic_atom": -53}, "measured": ["Measured on MnF3 (monoclinic, C2/c): ordered moment 4 μB (for Mn, 4.2 K)."], "structure": {"cell": {"a": 4.899, "c": 8.47}, "sites": [["Mn", "4e", 0, 0, 0.1755], ["F", "4f", 0.1744, 0.1744, 0], ["F", "8j", 0.1963, 0.1963, 0.3202]], "relaxed_in": "r²SCAN+U (U = 1.7 eV on Mn)", "starting_structure": "a calculated one from the Materials Project"}, "ground_state": {"method": "r²SCAN+U", "program": "dft", "energy_above_hull_meV_per_atom": 45, "magnetic_order": "antiferromagnetic"}, "notes_on_the_results": {"notes": ["It isn't an altermagnet, since an inversion takes one spin's atoms to the other's, which makes the two spins' bands the same at every k-point. Of the orders that were searched, the best altermagnet lies 53 meV per Mn higher. That compares the best order of each sort on the structure and k-points of the search's rougher runs, and so leaves out what each gains by relaxing.", "The remaining notes are on the crystal's structure and ground state.", "The crystal lies 45 meV per atom above another structure of this formula, a measured one (COD 2310706) in space group C2/c."]}}